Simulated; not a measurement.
{"formula": "SrScPd2", "space_group": "P4/mmm", "property": "relaxed structure and formation energy", "method": {"name": "r²SCAN", "program": "dft", "known_error": "On alloys and other crystals with few anions or none in our tests, it missed measured formation enthalpies by 0.05 eV per atom and volumes by 1.5% on average. Its competing phases and elements may have used any of our builds. Put on one zero, their energies agreed within 0.13 meV per atom in nine of ten, but about one magnetic run in fifty ended in another state."}, "notes": ["A learned potential took the relaxation's first steps, and DFT finished it. No distortion of lower symmetry was looked for, except any that an order of spins or orbitals brings, so the crystal may be unstable against one.", "The hull is built from a list of measured and predicted phases of these elements, in the same method. Most of those were relaxed by a learned potential and then loosely by DFT, which in a few left the potential's cell as it was.", "In our tests the cohesive energies of 22 transition metals missed by 0.4 eV per atom on average, and a compound carries its elements' errors in proportion.", "The states at the Fermi level are averaged over about 0.1 eV.", "Our list of phases has no other structure of this formula, so none was compared."], "structure": {"cell": {"a": 3.428, "c": 7.27}, "sites": [["Sr", "1a", 0, 0, 0], ["Sc", "1b", 0, 0, 0.5], ["Pd", "2h", 0.5, 0.5, 0.3013]], "relaxed_in": "r²SCAN", "before_relaxation": {"source": "a calculated one from the Alexandria database", "space_group": "P4/mmm", "cell": {"a": 3.447, "c": 7.309}, "sites": [["Sr", "1a", 0, 0, 0], ["Sc", "1b", 0, 0, 0.5], ["Pd", "2h", 0.5, 0.5, 0.2996]]}}, "values": {"formation_energy_eV_per_atom": -0.721, "energy_above_hull_meV_per_atom": 39, "cohesive_energy_eV_per_atom": 4.23, "band_gap_eV": 0.0, "states_at_fermi_level_per_eV_per_atom": 0.58, "unenhanced_sommerfeld_coefficient_mJ_per_K2_per_mol_of_atoms": 1.36, "density_g_per_cm3": 6.71, "volume_Å3_per_atom": 21.36, "magnetic_order": "none", "dimensions_of_bonding": 3, "is_polar": false, "nearest_neighbours_Å": {"Sc–Pd": 2.82, "Sr–Pd": 3.27}, "neighbours": {"Sr": "8 Pd at 3.27 Å, 4 Sr at 3.43 Å and 2 Sc at 3.63 Å", "Sc": "8 Pd at 2.82 Å, 4 Sc at 3.43 Å and 2 Sr at 3.63 Å", "Pd": "4 Sc at 2.82 Å, 5 Pd (1 at 2.89 and 4 at 3.43 Å) and 4 Sr at 3.27 Å"}, "lowest_mixture_of_other_formulas": [{"formula": "Sc3Pd4", "space_group": "R-3", "share_of_atoms": 0.583, "formation_energy_eV_per_atom": -0.918, "structure_is_by_analogy": true}, {"formula": "Sr3Pd2", "space_group": "R-3", "share_of_atoms": 0.417, "formation_energy_eV_per_atom": -0.538, "structure_is_by_analogy": true}], "energy_above_that_mixture_meV_per_atom": 39}, "notes_on_the_results": {"notes": ["The formation energy is relative to fcc Sr (ferromagnetic in r²SCAN, unlike the real metal; the moments lower that metal by about 8 meV per Sr atom), hcp Sc (ferromagnetic in r²SCAN, unlike the real metal; the moments lower that metal by about 40 meV per Sc atom) and fcc Pd (ferromagnetic in r²SCAN, unlike the real metal; the moments lower that metal by about 10 meV per Pd atom).", "No lower state came from starting with parallel or opposed spins."]}, "run_times": {"relaxation_and_ground_state": ["The learned potential PET-MAD, first guess at the structure, which DFT may not use (4 atoms): 12 s on 4 vCPUs (Intel Xeon).", "r²SCAN single point, 10 runs: from 7 s (4 atoms, 100 k-points, spin-polarised) to 18 s (8 atoms, 192 k-points, spin-polarised, light settings) on 4 vCPUs (AMD EPYC), summing to 1.9 min.", "r²SCAN relaxation (4 atoms, 432 k-points, 4 steps): 11 s on 4 vCPUs (AMD EPYC).", "r²SCAN relaxation (4 atoms, 2,352 k-points, 5 steps): 11 s on 16 vCPUs (AMD EPYC).", "r²SCAN single point with band energies (4 atoms, 512 k-points, bands at 228 k-points): 13 s on 4 vCPUs (AMD EPYC).", "Together these used 13 vCPU-minutes."]}}